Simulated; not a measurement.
{"formula": "Ca2FeRuB2", "space_group": "P-4m2", "property": "optical response and colour of a metal", "method": {"name": "r²SCAN+rVV10", "program": "dft", "known_error": "In our tests on 21 metals, its reflectance near 633 nm missed the measured one by 4 percentage points in the median, but by 19 to 28 in copper, TiN and AuAl₂, and in an earlier test by 38 in VN."}, "notes": ["The spectrum is that of independent particles, without local fields or spin–orbit coupling. The free electrons' damping isn't calculated, but taken as 0.1 eV. The transitions between bands are smeared by 0.1 eV, and their lifetimes, which would smooth peaks and dips, are left out.", "A reflectance is a flat surface's at normal incidence, and the colour is that of its mirror reflection in daylight. They and ε are means over polarisations. The film is free-standing and has that mean ε, and the sunlight is AM1.5G. The sphere is far smaller than the wavelength, and a value for a range is a mean over photon energy.", "These are the figures of the magnetic order that is given, and can change much with that order. The plasma energy and colour can be far off if the moments are false. Local fields would change ε most for light polarised perpendicular to its layers.", "The lowest plasmon is taken as the first energy at which ε₁ rises through zero with an ε₂ under 2, or under 5 if that zero is sharp. The strongest peak of energy loss can lie far higher. Over 8 eV ε₁ often grazes zero, so the plasmon can be many eV wide, and another zero could have counted. Its energy hasn't been tested against measurement.", "The remaining notes are on the crystal's structure and ground state.", "r²SCAN puts the magnetic metals Cr, Fe and Co too low in energy beside many of their compounds, so one that has been made can seem unstable, most of all where that element is among its competing phases.", "r²SCAN+rVV10 can give a metal moments that are too large, or that the real one lacks, and can choose the wrong order."], "structure": {"cell": {"a": 3.715, "c": 8.16}, "sites": [["Ca", "2g", 0, 0.5, 0.3001], ["Fe", "1a", 0, 0, 0], ["Ru", "1b", 0.5, 0.5, 0], ["B", "2g", 0, 0.5, 0.8871]], "relaxed_in": "r²SCAN+rVV10", "starting_structure": "a calculated one, made by putting other elements into a structure from the Materials Project or the Crystallography Open Database and relaxing it with the learned potential PET-OMat"}, "values": {"unscreened_plasma_energy_of_free_electrons_eV": 2.6, "least_unscreened_plasma_energy_over_polarisations_eV": 0.94, "polarisation_of_plasmon_and_onset": "across c", "lowest_plasmon_eV": 11.51, "interband_onset_eV": null, "reflectance_percent": {"450 nm": 32, "550 nm": 36, "633 nm": 48, "650 nm": 48}, "permittivity_at_633_nm": {"ε1": -2.6, "ε2": 11}, "interband_ε2": {"0.5 eV": 42, "0.75 eV": 39, "1 eV": 22, "1.25 eV": 23, "1.5 eV": 14, "2 eV": 10, "3 eV": 7.9, "5 eV": 5.3}, "plasmonic_quality_−ε1/ε2_at_633_nm": 0.24, "colour_CIELAB": {"L*": 69, "a*": 8, "b*": 9, "C*": 12}, "sunlight_absorbed_by_an_opaque_piece_percent": 51, "daylight_through_a_10_nm_film_percent": 48, "width_of_hyperbolic_range_eV": 0.0, "absorption_of_a_small_sphere_in_water_um2_per_um3": {"400 to 700 nm": 24, "700 to 1350 nm": 8.8}, "mean_interband_ε2_from_800_to_2500_nm": 27}, "ground_state": {"method": "r²SCAN+rVV10", "program": "dft", "energy_above_hull_meV_per_atom": 55, "magnetic_order": "ferromagnetic"}, "notes_on_the_results": {"notes": ["The free electrons' plasma energy is 2.60 eV (3.1 across c and 0.9 along c). The plasmon is given for light polarised across c, where the crystal conducts best. That polarisation's ε₁ first rises through zero at 2.35 eV, but with an ε₂ of 8.3 that is too damped to count as a plasmon. The lowest zero that is sharp, or has little loss, is the plasmon at 11.51 eV.", "For light polarised across c, the ε₂ of the transitions between bands is already over 1 at 0.3 eV, the lowest energy that is looked at, so no onset is given. A clear window, in which it stays under 1 just above the plasmon, is looked for only where the plasmon lies under 5 eV.", "At 633 nm, by axis, ε is −3.5 + 13i across c and −0.82 + 7.5i along c. Depending on the polarisation, it reflects 53% across c and 40% along c, a contrast of 13 points.", "The absorption of a small sphere of it in water has no strong, clear peak between 0.5 and 5 eV, but rises to 69 μm² per μm³ by 5 eV. The sphere's plasmon needs ε₁ near −3.5 and a small ε₂.", "From 4.49 eV to 5.60 eV, ε₁ is negative for one polarisation and positive for another, and that is the widest of several such stretches. But to count as hyperbolic it has to be larger in size than ε₂ in both, and no such range is 0.05 eV wide. Within that stretch it comes nearest at 4.72 eV, where ε is −1.6 + 5.6i across c and 4.2 + 4.4i along c."]}, "run_times": {"this_property": ["r²SCAN+rVV10 single point with independent-particle optics (6 atoms, 784 k-points, 196-point k-mesh for the optics, 85 bands, k·p interpolation between the k-points, spin-polarised): 2.8 min on 4 vCPUs (Intel Xeon)."]}}